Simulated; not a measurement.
{"formula": "Rb2Re3Se6", "space_group": "C2/c", "property": "orbital make-up of the electronic states", "method": {"name": "r²SCAN+rVV10, with Löwdin's projections of the states", "program": "our DFT code", "known_error": "In our tests on 61 crystals, our DFT code and VASP agreed within 0.05 eV on a centre and 1 point on a share nine times in ten, but another choice of orbitals often changes a share by 10 to 60% of itself, and typically moves a centre by 0.1 eV, or by 0.3 for an early metal's d and 0.7 for a metal's p."}, "notes": ["Our DFT code projects the states on free atoms' orbitals, made orthogonal by Löwdin's method, and our own script averages over energy, so counts and shares are approximate.", "A shell's centre is the mean energy of the middle 80% of its filled states, over all its element's atoms, and its marks are the means around their 10% and 90% points. Its count includes its share of the bonds, so a formally empty shell has one too.", "Energies are from the valence-band top, and states are counted down to −12 eV, or −17 for Rb 4p and Se 4p. A shell may have gaps between its marks, so its centre is a mean and needn't be a level. Weight in a distant band can pull a mark far out, and the centre too.", "The shares of the highest filled and the lowest empty state are means over any states that are degenerate with them. Those within 0.3 eV can differ, since a flatter band nearby can outweigh that state.", "The rest of the states lies in shells that aren't named, such as most elements' outer s, or in no orbital, as between the atoms. Most metals' empty p shells aren't projected on, so their neighbours' counts and shares take in part of that weight.", "These states are calculated without spin–orbit coupling, which would split Rb 4p, Re 5d and Se 4p.", "The remaining notes are on the crystal's structure and ground state.", "The gap in r²SCAN+rVV10 is typically 20 to 30% too narrow, by our tests."], "values": {"filled_shells": {"Rb 4p": {"electrons_per_atom": 6.0, "centre_eV": -11.41, "lower_mark_eV": -11.9, "upper_mark_eV": -11.2}, "Re 5d": {"electrons_per_atom": 5.6, "centre_eV": -3.38, "lower_mark_eV": -6.0, "upper_mark_eV": -1.1}, "Se 4p": {"electrons_per_atom": 4.5, "centre_eV": -3.09, "lower_mark_eV": -5.8, "upper_mark_eV": -0.7}}, "shares_within_0.3_eV_of_the_valence_band_top_percent": {"Se 4p": 81, "Re 5d": 16, "the rest": 4}, "shares_within_0.3_eV_of_the_conduction_band_bottom_percent": {"Se 4p": 53, "Re 5d": 34, "the rest": 14}, "shares_of_the_highest_filled_state_percent": {"Se 4p": 81, "Re 5d": 17, "the rest": 3}, "shares_of_the_lowest_empty_state_percent": {"Se 4p": 52, "Re 5d": 34, "the rest": 15}}, "structure": {"cell": {"a": 17.619, "b": 10.094, "c": 12.435, "beta": 91.3}, "sites": [["Rb", "4e", 0, 0.1258, 0.25], ["Rb", "4e", 0, 0.7241, 0.25], ["Rb", "8f", 0.1096, 0.2456, 0.0187], ["Re", "8f", 0.1604, 0.3433, 0.4765], ["Re", "8f", 0.2096, 0.1737, 0.6228], ["Re", "8f", 0.2114, 0.111, 0.4163], ["Se", "8f", 0.0339, 0.4634, 0.4207], ["Se", "8f", 0.0866, 0.1299, 0.5168], ["Se", "8f", 0.1502, 0.0774, 0.7978], ["Se", "8f", 0.163, 0.4035, 0.6727], ["Se", "8f", 0.1672, 0.2826, 0.2799], ["Se", "8f", 0.24, 0.4539, 0.9376]], "relaxed_in": "r²SCAN+rVV10", "starting_structure": "a calculated one from the Materials Project"}, "ground_state": {"method": "r²SCAN+rVV10", "program": "our DFT code", "energy_above_hull_meV_per_atom": 0, "magnetic_order": "none"}, "notes_on_the_results": {"notes": ["The highest energy at which Rb 4p holds most of the states is −11.12 eV, and the next band begins 4.15 eV above that."]}, "run_times": {"this_property": ["Our DFT code, r²SCAN+rVV10 single point with density of states (44 atoms, 3×3×3 k-mesh, 245-point k-mesh for the density of states): 14 min on 16 vCPUs (Intel Xeon)."]}}